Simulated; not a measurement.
{"material": "amorphous Si₀.₆B₀.₄O₀.₇₂N₀.₇₂ on Ge", "family": "amorphous insulators on silicon, germanium and other cubic channels", "design": {"channel": "Ge", "host": "Si", "guest": "B", "share": 0.4, "nitrogen": 0.5}, "what": "one periodic stack of amorphous Si₀.₆B₀.₄O₀.₇₂N₀.₇₂ and Ge(001), with two interfaces", "formula": "B27Ge88N55O54Si40", "method": "A stack is periodic, with two abrupt interfaces on Ge(001), and has no native oxide, interlayer, hydrogen or fixed charge. The insulator has just enough extra anions to take the electrons of the faces' cut bonds. The insulator was melted and quenched between the faces by the learned potential PET-MAD, with every mass set to 25 u, under restraints that keep the channel whole, its back bonds free of anions, the anions apart and the film unpolarised. Then r²SCAN relaxed it for up to about eight steps at one k-point, with the channel's inner planes held, and lined up the two sides by the potentials at their atoms. The insulator's edges are medians over 6 cells of the glass alone, which PET-MAD quenched and r²SCAN relaxed. They are from PBE0 with 1/ε∞ of exact exchange, in one snapshot of PET-MAD's zero-point and 300 K vibrations. The channel's edges are HSE06's at r²SCAN's lattice, with the valence edge raised as spin–orbit coupling raises r²SCAN's. The code is our DFT code, but for the channel's lattice and spin–orbit shift and the glass's ε∞, which are VASP's.", "check_against_measurements": {"summary": "This method failed its check, against internal photoemission from one group on 12 channels and photoemission from seven groups on silicon. Between channels, a change in the insulator's conduction edge over the channel's valence edge was 0.68 eV off (root mean square), where 0.5 was allowed and predicting no change gives 0.70. A change of insulator was 0.69 eV off for electrons, against 0.64, and 0.87 for holes, against 0.92. Without silica, both were about twice as far off as predicting no change. Against internal photoemission, the conduction edges of insulators other than silica lay 0.5 eV too low on silicon, on average, and 0.5 eV too high on germanium. Barriers for holes were 0.7 eV too high on average, and Al₂O₃'s and HfO₂'s on silicon 0.9 to 2.3 eV too high. Nine of the alloy channels weren't compared, SiGe among them. The channel's gap, which the barrier for electrons subtracts, is unchecked, as are the density, the permittivity and the bonds.", "properties": {}}, "caveats": ["The potential feels no long-range field, and it sets where the ions near the interface end up, and so the interface's dipole. Melting eight pairs again in r²SCAN moved their mean barriers by up to 0.7 eV, and the standard errors leave that out.", "A stack has a gap if r²SCAN gives it over 0.3 eV at its one k-point. The others are averaged in, and the mean is unsound if they are the majority.", "By our own rule, a cell is partly crystallised if its cations' strongest Bragg peak is over half a perfect crystal's. Glassy ones have 0.15 to 0.4 of it, and some lie between.", "The hybrid's gaps of these glasses can miss those of real films by about 2 eV either way. Silica's is 9.9 eV against a measured 8.9 (Afanas'ev and Stesmans, 2000)."], "this_stack": {"electron_barrier_ev": null, "hole_barrier_ev": null, "r2scan_gap_at_one_k_point_ev": 0.04}, "mean_of_all_stacks": {"electron_barrier_ev": null, "hole_barrier_ev": null, "percent_with_a_gap": 10.0}, "partly_crystallised": false, "strongest_bragg_peak_of_the_cations": 0.127, "mean_atom_of_the_channel_faces": {"bonds_to_insulator_anions": 1.75, "bonds_to_insulator_cations": 0.062, "bonds_along_the_face": 0.125, "share_with_under_four_bonds": 0.312}, "largest_force_left_ev_angstrom": 0.128, "quench_ps": 13.8, "structure_from_learned_potential": {"lattice_angstrom": [[11.361, 0.0, 0.0], [0.0, 11.361, 0.0], [0.0, 0.0, 34.003]], "sites_fractional": [["Ge", 0.0228, 0.0239, 0.4135], ["Ge", 0.3007, 0.3004, 0.4329], ["Ge", 0.0007, 0.4616, 0.4066], ["Ge", 0.2508, 0.767, 0.4104], ["Ge", 0.4663, 0.9846, 0.4185], ["Ge", 0.7692, 0.2685, 0.4258], ["Ge", 0.5142, 0.5145, 0.4103], ["Ge", 0.7271, 0.7204, 0.4191], ["Ge", 0.1516, 0.3551, 0.3724], ["Ge", 0.3736, 0.1447, 0.3794], ["Ge", 0.1247, 0.8867, 0.3693], ["Ge", 0.3716, 0.6273, 0.3727], ["Ge", 0.6415, 0.3761, 0.3746], ["Ge", 0.8715, 0.1361, 0.3787], ["Ge", 0.6241, 0.8759, 0.3805], ["Ge", 0.8746, 0.6174, 0.3761], ["Ge", 0.0041, 0.2485, 0.3337], ["Ge", 0.2594, 0.0138, 0.3333], ["Ge", 0.9963, 0.7494, 0.3343], ["Ge", 0.2499, 0.5006, 0.3324], ["Ge", 0.506, 0.2531, 0.3354], ["Ge", 0.7518, 0.999, 0.337], ["Ge", 0.5021, 0.7552, 0.3348], ["Ge", 0.7529, 0.5033, 0.332], ["Ge", 0.125, 0.125, 0.2923], ["Ge", 0.375, 0.375, 0.2923], ["Ge", 0.125, 0.625, 0.2923], ["Ge", 0.375, 0.875, 0.2923], ["Ge", 0.625, 0.125, 0.2923], ["Ge", 0.875, 0.375, 0.2923], ["Ge", 0.625, 0.625, 0.2923], ["Ge", 0.875, 0.875, 0.2923], ["Ge", 0.0, 0.0, 0.2506], ["Ge", 0.25, 0.25, 0.2506], ["Ge", 0.0, 0.5, 0.2506], ["Ge", 0.25, 0.75, 0.2506], ["Ge", 0.5, 0.0, 0.2506], ["Ge", 0.75, 0.25, 0.2506], ["Ge", 0.5, 0.5, 0.2506], ["Ge", 0.75, 0.75, 0.2506], ["Ge", 0.125, 0.375, 0.2088], ["Ge", 0.375, 0.125, 0.2088], ["Ge", 0.125, 0.875, 0.2088], ["Ge", 0.375, 0.625, 0.2088], ["Ge", 0.625, 0.375, 0.2088], ["Ge", 0.875, 0.125, 0.2088], ["Ge", 0.625, 0.875, 0.2088], ["Ge", 0.875, 0.625, 0.2088], ["Ge", 0.0, 0.25, 0.1671], ["Ge", 0.25, 0.0, 0.1671], ["Ge", 0.0, 0.75, 0.1671], ["Ge", 0.25, 0.5, 0.1671], ["Ge", 0.5, 0.25, 0.1671], ["Ge", 0.75, 0.0, 0.1671], ["Ge", 0.5, 0.75, 0.1671], ["Ge", 0.75, 0.5, 0.1671], ["Ge", 0.125, 0.125, 0.1253], ["Ge", 0.375, 0.375, 0.1253], ["Ge", 0.125, 0.625, 0.1253], ["Ge", 0.375, 0.875, 0.1253], ["Ge", 0.625, 0.125, 0.1253], ["Ge", 0.875, 0.375, 0.1253], ["Ge", 0.625, 0.625, 0.1253], ["Ge", 0.875, 0.875, 0.1253], ["Ge", 0.9945, 0.0094, 0.0834], ["Ge", 0.2542, 0.2533, 0.0784], ["Ge", 0.0033, 0.4974, 0.0828], ["Ge", 0.2512, 0.7499, 0.0831], ["Ge", 0.5027, 0.0025, 0.0813], ["Ge", 0.7643, 0.236, 0.0848], ["Ge", 0.5044, 0.4954, 0.0826], ["Ge", 0.7461, 0.7546, 0.0807], ["Ge", 0.13, 0.3878, 0.0355], ["Ge", 0.4008, 0.1406, 0.0349], ["Ge", 0.1376, 0.901, 0.0443], ["Ge", 0.3797, 0.6242, 0.0414], ["Ge", 0.6548, 0.3762, 0.0468], ["Ge", 0.8608, 0.1052, 0.0357], ["Ge", 0.6293, 0.8857, 0.0363], ["Ge", 0.8841, 0.6321, 0.0418], ["Ge", 0.9825, 0.2599, 0.0005], ["Ge", 0.2946, 0.983, 0.9998], ["Ge", 0.0167, 0.7058, 0.9893], ["Ge", 0.2027, 0.5825, 0.0012], ["Ge", 0.5643, 0.2569, 0.9958], ["Ge", 0.7177, 0.9594, 0.968], ["Ge", 0.4932, 0.7576, 0.9977], ["Ge", 0.7901, 0.476, 0.0015], ["O", 0.1493, 0.7855, 0.6284], ["O", 0.4417, 0.163, 0.9349], ["N", 0.6176, 0.7609, 0.5835], ["O", 0.652, 0.8314, 0.7187], ["Si", 0.3739, 0.8714, 0.7757], ["N", 0.3967, 0.8472, 0.5914], ["N", 0.3972, 0.988, 0.66], ["O", 0.1791, 0.7829, 0.856], ["Si", 0.4377, 0.4765, 0.6127], ["B", 0.2401, 0.0874, 0.546], ["B", 0.7105, 0.997, 0.6371], ["N", 0.3559, 0.8388, 0.9806], ["Si", 0.8615, 0.5791, 0.8822], ["O", 0.6505, 0.1602, 0.8928], ["B", 0.2035, 0.7006, 0.6521], ["O", 0.3283, 0.1329, 0.5246], ["N", 0.5723, 0.1785, 0.8263], ["Si", 0.5069, 0.092, 0.6538], ["N", 0.9846, 0.8324, 0.5029], ["B", 0.6504, 0.3506, 0.5801], ["Si", 0.7842, 0.3761, 0.8187], ["O", 0.0289, 0.7115, 0.5731], ["B", 0.0633, 0.1113, 0.4955], ["Si", 0.5499, 0.8085, 0.8328], ["N", 0.557, 0.4386, 0.5838], ["Si", 0.3746, 0.983, 0.6071], ["B", 0.672, 0.1919, 0.8549], ["N", 0.2889, 0.75, 0.6773], ["N", 0.5696, 0.4116, 0.8298], ["Si", 0.0933, 0.0473, 0.5856], ["N", 0.7288, 0.3958, 0.5489], ["Si", 0.9962, 0.2407, 0.6594], ["Si", 0.76, 0.1556, 0.691], ["N", 0.3636, 0.8323, 0.9008], ["Si", 0.5704, 0.1054, 0.9278], ["B", 0.4786, 0.3696, 0.4767], ["B", 0.7269, 0.0908, 0.7494], ["B", 0.1197, 0.9064, 0.9635], ["N", 0.9346, 0.594, 0.6497], ["B", 0.0062, 0.325, 0.8016], ["O", 0.9705, 0.6499, 0.8622], ["N", 0.7818, 0.2435, 0.8435], ["Si", 0.3776, 0.4559, 0.7113], ["N", 0.7656, 0.4928, 0.8512], ["Si", 0.6069, 0.1161, 0.5766], ["B", 0.067, 0.6502, 0.452], ["N", 0.8024, 0.7974, 0.5568], ["O", 0.6438, 0.1355, 0.9697], ["B", 0.3434, 0.9253, 0.4707], ["O", 0.1549, 0.3393, 0.5643], ["N", 0.4258, 0.4258, 0.6617], ["N", 0.9214, 0.3411, 0.4314], ["O", 0.9189, 0.3986, 0.4987], ["O", 0.1707, 0.5846, 0.6507], ["N", 0.6475, 0.3902, 0.7948], ["O", 0.0664, 0.2019, 0.9608], ["O", 0.686, 0.5203, 0.9636], ["Si", 0.0492, 0.2946, 0.5928], ["N", 0.8548, 0.23, 0.6662], ["Si", 0.3272, 0.8955, 0.691], ["Si", 0.6656, 0.7888, 0.6743], ["Si", 0.8739, 0.4065, 0.5441], ["O", 0.9367, 0.0842, 0.8824], ["B", 0.6178, 0.4495, 0.9392], ["Si", 0.9431, 0.8252, 0.5505], ["O", 0.4317, 0.6181, 0.6111], ["O", 0.2526, 0.9013, 0.4973], ["O", 0.2878, 0.0046, 0.8448], ["Si", 0.2423, 0.27, 0.7722], ["N", 0.4357, 0.0121, 0.4719], ["O", 0.2281, 0.1902, 0.9188], ["B", 0.212, 0.4412, 0.5742], ["N", 0.5842, 0.1127, 0.5291], ["O", 0.2138, 0.9718, 0.7054], ["Si", 0.5616, 0.0412, 0.8057], ["B", 0.9078, 0.387, 0.9319], ["N", 0.0249, 0.9083, 0.5837], ["N", 0.33, 0.395, 0.9405], ["O", 0.4098, 0.298, 0.8769], ["O", 0.9111, 0.2918, 0.9083], ["B", 0.3105, 0.5063, 0.9412], ["N", 0.3538, 0.2442, 0.8054], ["N", 0.1384, 0.7549, 0.4504], ["O", 0.6562, 0.242, 0.5955], ["O", 0.0165, 0.7883, 0.8031], ["N", 0.9122, 0.0036, 0.8166], ["N", 0.0764, 0.0176, 0.4637], ["O", 0.078, 0.245, 0.6995], ["N", 0.0545, 0.8642, 0.9971], ["Si", 0.489, 0.7491, 0.6096], ["B", 0.4842, 0.3305, 0.6825], ["O", 0.0062, 0.2111, 0.483], ["Si", 0.6327, 0.6528, 0.9109], ["Si", 0.1621, 0.9918, 0.7493], ["Si", 0.0354, 0.7753, 0.8498], ["O", 0.9765, 0.8825, 0.8743], ["B", 0.9058, 0.7624, 0.476], ["N", 0.5517, 0.7243, 0.9475], ["B", 0.1578, 0.1373, 0.9471], ["Si", 0.4691, 0.2868, 0.8348], ["N", 0.5781, 0.7493, 0.8765], ["N", 0.6726, 0.624, 0.5265], ["O", 0.8094, 0.0551, 0.7228], ["B", 0.6407, 0.4714, 0.8619], ["Si", 0.118, 0.8758, 0.4812], ["O", 0.6265, 0.7796, 0.7934], ["Si", 0.7005, 0.8618, 0.7621], ["O", 0.1499, 0.8176, 0.9368], ["N", 0.1026, 0.3347, 0.7749], ["Si", 0.4615, 0.1255, 0.5054], ["O", 0.7755, 0.6687, 0.9057], ["N", 0.1123, 0.0911, 0.5346], ["N", 0.5768, 0.9587, 0.9306], ["O", 0.4598, 0.2498, 0.4789], ["N", 0.7488, 0.8753, 0.6441], ["B", 0.8346, 0.6251, 0.6631], ["N", 0.7081, 0.0138, 0.5948], ["O", 0.0266, 0.9577, 0.7485], ["N", 0.4226, 0.4168, 0.4408], ["N", 0.6881, 0.2105, 0.736], ["O", 0.0136, 0.27, 0.8375], ["B", 0.9523, 0.315, 0.4729], ["N", 0.8891, 0.3728, 0.9743], ["N", 0.0426, 0.3745, 0.6351], ["O", 0.5734, 0.3441, 0.9505], ["O", 0.1533, 0.5486, 0.5688], ["O", 0.4825, 0.2167, 0.6752], ["O", 0.8026, 0.7981, 0.4598], ["O", 0.6141, 0.62, 0.4336], ["Si", 0.3013, 0.8577, 0.8548], ["Si", 0.3497, 0.2654, 0.9188], ["Si", 0.1157, 0.3616, 0.725], ["O", 0.2313, 0.895, 0.7771], ["O", 0.9401, 0.5305, 0.5581], ["N", 0.3977, 0.8163, 0.73], ["O", 0.3684, 0.5934, 0.7228], ["B", 0.9401, 0.9882, 0.8559], ["N", 0.6712, 0.0077, 0.7738], ["B", 0.6931, 0.7136, 0.5524], ["Si", 0.722, 0.8644, 0.5933], ["Si", 0.3166, 0.0869, 0.8051], ["N", 0.596, 0.506, 0.9008], ["N", 0.3518, 0.8708, 0.4319], ["Si", 0.2872, 0.7731, 0.9399], ["O", 0.1043, 0.5467, 0.4366], ["N", 0.0485, 0.1592, 0.6159], ["N", 0.2782, 0.6196, 0.9487], ["N", 0.4017, 0.8016, 0.8196], ["O", 0.5747, 0.9491, 0.842], ["O", 0.951, 0.6557, 0.4641], ["Si", 0.5126, 0.8338, 0.9137], ["O", 0.3213, 0.4349, 0.5879], ["N", 0.2452, 0.0373, 0.5852], ["Si", 0.6179, 0.4946, 0.5379], ["N", 0.6541, 0.0753, 0.6649], ["N", 0.4822, 0.0918, 0.6042], ["Si", 0.0491, 0.5069, 0.6588], ["Si", 0.9462, 0.9015, 0.7841], ["O", 0.0584, 0.4772, 0.706], ["O", 0.9306, 0.2972, 0.5669], ["O", 0.5376, 0.4392, 0.5017], ["O", 0.9001, 0.3801, 0.7911], ["Si", 0.9139, 0.2163, 0.8681], ["B", 0.0769, 0.8023, 0.599], ["Si", 0.6072, 0.3192, 0.7529], ["N", 0.183, 0.0176, 0.9609], ["N", 0.2112, 0.1198, 0.7705], ["B", 0.354, 0.7086, 0.7112], ["O", 0.8375, 0.8342, 0.7617], ["O", 0.5371, 0.7662, 0.6558], ["N", 0.508, 0.3779, 0.7232], ["N", 0.4312, 0.0152, 0.7821], ["B", 0.0404, 0.5856, 0.567], ["N", 0.2699, 0.3629, 0.73], ["O", 0.7316, 0.6571, 0.6749], ["O", 0.9202, 0.4966, 0.9159]]}, "structure_after_r2scan": {"lattice_angstrom": [[11.361, 0.0, 0.0], [0.0, 11.361, 0.0], [0.0, 0.0, 34.003]], "sites_fractional": [["Ge", 0.0175, 0.0204, 0.4156], ["Ge", 0.3089, 0.307, 0.4444], ["Ge", 0.9997, 0.45, 0.4111], ["Ge", 0.2456, 0.7634, 0.4128], ["Ge", 0.4541, 0.9842, 0.4218], ["Ge", 0.7635, 0.2604, 0.4275], ["Ge", 0.5161, 0.5131, 0.4128], ["Ge", 0.7253, 0.7157, 0.4212], ["Ge", 0.1497, 0.3457, 0.3722], ["Ge", 0.3607, 0.1473, 0.3787], ["Ge", 0.1213, 0.8818, 0.3712], ["Ge", 0.3684, 0.6227, 0.3756], ["Ge", 0.6412, 0.3725, 0.3766], ["Ge", 0.867, 0.1348, 0.3783], ["Ge", 0.6191, 0.8747, 0.381], ["Ge", 0.8755, 0.6109, 0.377], ["Ge", 1.0, 0.2462, 0.3336], ["Ge", 0.2545, 0.0096, 0.3338], ["Ge", 0.9941, 0.7463, 0.3346], ["Ge", 0.2477, 0.4967, 0.3333], ["Ge", 0.5031, 0.2527, 0.336], ["Ge", 0.7492, 0.9962, 0.3369], ["Ge", 0.497, 0.7514, 0.3358], ["Ge", 0.7498, 0.4995, 0.3328], ["Ge", 0.125, 0.125, 0.2923], ["Ge", 0.375, 0.375, 0.2923], ["Ge", 0.125, 0.625, 0.2923], ["Ge", 0.375, 0.875, 0.2923], ["Ge", 0.625, 0.125, 0.2923], ["Ge", 0.875, 0.375, 0.2923], ["Ge", 0.625, 0.625, 0.2923], ["Ge", 0.875, 0.875, 0.2923], ["Ge", 0.0, 0.0, 0.2506], ["Ge", 0.25, 0.25, 0.2506], ["Ge", 0.0, 0.5, 0.2506], ["Ge", 0.25, 0.75, 0.2506], ["Ge", 0.5, 0.0, 0.2506], ["Ge", 0.75, 0.25, 0.2506], ["Ge", 0.5, 0.5, 0.2506], ["Ge", 0.75, 0.75, 0.2506], ["Ge", 0.125, 0.375, 0.2088], ["Ge", 0.375, 0.125, 0.2088], ["Ge", 0.125, 0.875, 0.2088], ["Ge", 0.375, 0.625, 0.2088], ["Ge", 0.625, 0.375, 0.2088], ["Ge", 0.875, 0.125, 0.2088], ["Ge", 0.625, 0.875, 0.2088], ["Ge", 0.875, 0.625, 0.2088], ["Ge", 0.0, 0.25, 0.1671], ["Ge", 0.25, 0.0, 0.1671], ["Ge", 0.0, 0.75, 0.1671], ["Ge", 0.25, 0.5, 0.1671], ["Ge", 0.5, 0.25, 0.1671], ["Ge", 0.75, 0.0, 0.1671], ["Ge", 0.5, 0.75, 0.1671], ["Ge", 0.75, 0.5, 0.1671], ["Ge", 0.125, 0.125, 0.1253], ["Ge", 0.375, 0.375, 0.1253], ["Ge", 0.125, 0.625, 0.1253], ["Ge", 0.375, 0.875, 0.1253], ["Ge", 0.625, 0.125, 0.1253], ["Ge", 0.875, 0.375, 0.1253], ["Ge", 0.625, 0.625, 0.1253], ["Ge", 0.875, 0.875, 0.1253], ["Ge", 0.9905, 0.0113, 0.0851], ["Ge", 0.2504, 0.2542, 0.0793], ["Ge", 0.0019, 0.4966, 0.0839], ["Ge", 0.2526, 0.7472, 0.0841], ["Ge", 0.5022, 0.002, 0.0819], ["Ge", 0.7645, 0.2333, 0.0858], ["Ge", 0.5037, 0.4938, 0.0842], ["Ge", 0.7421, 0.7569, 0.082], ["Ge", 0.1178, 0.3779, 0.0362], ["Ge", 0.3925, 0.1379, 0.0365], ["Ge", 0.1379, 0.9057, 0.0486], ["Ge", 0.379, 0.6187, 0.0432], ["Ge", 0.6475, 0.3694, 0.0494], ["Ge", 0.8482, 0.0931, 0.0371], ["Ge", 0.6273, 0.8849, 0.0372], ["Ge", 0.8704, 0.6237, 0.0442], ["Ge", 0.9678, 0.2485, 0.0038], ["Ge", 0.2897, 0.9788, 0.0006], ["Ge", 0.0363, 0.7057, 0.0113], ["Ge", 0.2047, 0.5644, 0.0049], ["Ge", 0.5559, 0.2493, 0.9994], ["Ge", 0.7087, 0.9515, 0.9688], ["Ge", 0.4853, 0.7545, 0.0009], ["Ge", 0.778, 0.4666, 0.0037], ["O", 0.1327, 0.7721, 0.6328], ["O", 0.426, 0.1541, 0.9389], ["N", 0.6046, 0.7581, 0.5878], ["O", 0.6346, 0.8286, 0.7222], ["Si", 0.3541, 0.8619, 0.78], ["N", 0.3867, 0.8403, 0.5955], ["N", 0.3787, 0.9788, 0.6645], ["O", 0.1618, 0.7725, 0.8613], ["Si", 0.4221, 0.4705, 0.6182], ["B", 0.2253, 0.0735, 0.5502], ["B", 0.694, 0.9917, 0.6413], ["N", 0.3436, 0.8301, 0.9849], ["Si", 0.844, 0.5668, 0.8857], ["O", 0.6365, 0.1505, 0.8979], ["B", 0.1871, 0.6883, 0.6568], ["O", 0.3143, 0.1225, 0.5302], ["N", 0.5501, 0.1662, 0.8327], ["Si", 0.4895, 0.0832, 0.6589], ["N", 0.9771, 0.823, 0.5065], ["B", 0.6379, 0.346, 0.5889], ["Si", 0.7644, 0.3647, 0.8226], ["O", 0.0152, 0.7011, 0.5763], ["B", 0.0492, 0.1018, 0.4997], ["Si", 0.5303, 0.7975, 0.8359], ["N", 0.5464, 0.436, 0.5921], ["Si", 0.3577, 0.9754, 0.6119], ["B", 0.6527, 0.1809, 0.8596], ["N", 0.2734, 0.7393, 0.6815], ["N", 0.5507, 0.4005, 0.8346], ["Si", 0.0775, 0.0374, 0.5899], ["N", 0.7211, 0.393, 0.5601], ["Si", 0.9803, 0.2297, 0.6636], ["Si", 0.7425, 0.1454, 0.6958], ["N", 0.3489, 0.8249, 0.9048], ["Si", 0.5542, 0.0961, 0.932], ["B", 0.4801, 0.3678, 0.483], ["B", 0.7082, 0.083, 0.7543], ["B", 0.1091, 0.8968, 0.9674], ["N", 0.9206, 0.5866, 0.6515], ["B", 0.9864, 0.3136, 0.8056], ["O", 0.955, 0.6376, 0.8668], ["N", 0.7624, 0.2319, 0.8477], ["Si", 0.3575, 0.4476, 0.7161], ["N", 0.7471, 0.4815, 0.8556], ["Si", 0.5924, 0.1133, 0.5812], ["B", 0.0628, 0.6417, 0.4548], ["N", 0.7899, 0.7942, 0.5609], ["O", 0.6279, 0.1244, 0.9742], ["B", 0.3331, 0.9223, 0.4738], ["O", 0.1428, 0.3309, 0.5692], ["N", 0.4075, 0.4203, 0.6669], ["N", 0.9188, 0.3333, 0.4356], ["O", 0.8893, 0.3831, 0.5024], ["O", 0.1552, 0.5721, 0.6571], ["N", 0.6283, 0.3785, 0.7994], ["O", 0.0475, 0.1871, 0.964], ["O", 0.6702, 0.5131, 0.968], ["Si", 0.0374, 0.284, 0.5974], ["N", 0.8387, 0.2165, 0.6705], ["Si", 0.3083, 0.8845, 0.6953], ["Si", 0.6537, 0.7825, 0.6785], ["Si", 0.8627, 0.3933, 0.5492], ["O", 0.9206, 0.0728, 0.8865], ["B", 0.6036, 0.4413, 0.9431], ["Si", 0.932, 0.8171, 0.5537], ["O", 0.4139, 0.6124, 0.6155], ["O", 0.2429, 0.896, 0.5002], ["O", 0.2682, 0.9944, 0.8495], ["Si", 0.2224, 0.2598, 0.7764], ["N", 0.423, 0.0132, 0.4752], ["O", 0.2125, 0.1856, 0.9235], ["B", 0.2006, 0.4322, 0.5793], ["N", 0.5692, 0.1188, 0.5338], ["O", 0.1942, 0.9599, 0.7099], ["Si", 0.5415, 0.0313, 0.8104], ["B", 0.8907, 0.3748, 0.9353], ["N", 0.0099, 0.8978, 0.5884], ["N", 0.3212, 0.3846, 0.948], ["O", 0.3912, 0.2945, 0.8815], ["O", 0.8928, 0.2787, 0.9124], ["B", 0.3042, 0.4965, 0.944], ["N", 0.3323, 0.2338, 0.8105], ["N", 0.1317, 0.7477, 0.4527], ["O", 0.6363, 0.2357, 0.6032], ["O", 0.9987, 0.7766, 0.8078], ["N", 0.8887, 0.9826, 0.8227], ["N", 0.0642, 0.0103, 0.467], ["O", 0.0594, 0.2342, 0.7043], ["N", 0.0451, 0.8636, 0.0028], ["Si", 0.477, 0.7398, 0.6144], ["B", 0.4625, 0.3217, 0.6869], ["O", 0.9919, 0.2025, 0.4889], ["Si", 0.6174, 0.6439, 0.914], ["Si", 0.1431, 0.9819, 0.7537], ["Si", 0.0189, 0.7627, 0.8544], ["O", 0.96, 0.8696, 0.8797], ["B", 0.9012, 0.7517, 0.479], ["N", 0.539, 0.7172, 0.9507], ["B", 0.1422, 0.128, 0.9504], ["Si", 0.4495, 0.2777, 0.8391], ["N", 0.562, 0.7387, 0.8795], ["N", 0.6626, 0.6164, 0.5329], ["O", 0.7924, 0.0464, 0.7282], ["B", 0.6214, 0.4614, 0.8659], ["Si", 0.109, 0.8677, 0.4836], ["O", 0.6066, 0.7709, 0.7965], ["Si", 0.6814, 0.8549, 0.766], ["O", 0.1372, 0.8031, 0.9431], ["N", 0.0828, 0.3241, 0.7793], ["Si", 0.4457, 0.1216, 0.5102], ["O", 0.7602, 0.658, 0.9096], ["N", 0.098, 0.0784, 0.5388], ["N", 0.5629, 0.9493, 0.935], ["O", 0.4359, 0.2508, 0.4846], ["N", 0.7348, 0.8706, 0.648], ["B", 0.823, 0.6191, 0.6668], ["N", 0.6934, 0.0103, 0.5988], ["O", 0.007, 0.9487, 0.7539], ["N", 0.4339, 0.4179, 0.4469], ["N", 0.6698, 0.2019, 0.7404], ["O", 0.9948, 0.2576, 0.8415], ["B", 0.9372, 0.3047, 0.4774], ["N", 0.8745, 0.3617, 0.9778], ["N", 0.0264, 0.3635, 0.6397], ["O", 0.5635, 0.3341, 0.9543], ["O", 0.1438, 0.5408, 0.575], ["O", 0.4603, 0.208, 0.6789], ["O", 0.7982, 0.7878, 0.4629], ["O", 0.6149, 0.6159, 0.4372], ["Si", 0.2839, 0.848, 0.8589], ["Si", 0.3351, 0.2579, 0.9232], ["Si", 0.0948, 0.3526, 0.7295], ["O", 0.2116, 0.8851, 0.7818], ["O", 0.9344, 0.5159, 0.5608], ["N", 0.3788, 0.8071, 0.7346], ["O", 0.3489, 0.5845, 0.7288], ["B", 0.9225, 0.9745, 0.8616], ["N", 0.6535, 0.0001, 0.7792], ["B", 0.6808, 0.7106, 0.5568], ["Si", 0.7107, 0.8618, 0.5972], ["Si", 0.2971, 0.0772, 0.8097], ["N", 0.58, 0.4968, 0.9052], ["N", 0.3458, 0.8673, 0.4354], ["Si", 0.276, 0.7633, 0.9438], ["O", 0.1021, 0.5367, 0.4407], ["N", 0.0364, 0.149, 0.6209], ["N", 0.2683, 0.6093, 0.9523], ["N", 0.3818, 0.7902, 0.8238], ["O", 0.5535, 0.9375, 0.8465], ["O", 0.9478, 0.6451, 0.468], ["Si", 0.4992, 0.8257, 0.9164], ["O", 0.3102, 0.4238, 0.5926], ["N", 0.2292, 0.0244, 0.5899], ["Si", 0.6105, 0.4884, 0.5467], ["N", 0.6358, 0.0658, 0.6699], ["N", 0.4684, 0.0793, 0.6087], ["Si", 0.031, 0.4968, 0.6631], ["Si", 0.9272, 0.8874, 0.7881], ["O", 0.0329, 0.4661, 0.7105], ["O", 0.9214, 0.282, 0.5702], ["O", 0.5375, 0.4226, 0.5111], ["O", 0.8809, 0.3691, 0.7955], ["Si", 0.8948, 0.2051, 0.8717], ["B", 0.0617, 0.7908, 0.6032], ["Si", 0.5877, 0.3109, 0.7571], ["N", 0.1714, 0.0085, 0.9639], ["N", 0.1911, 0.1092, 0.7753], ["B", 0.3365, 0.6986, 0.716], ["O", 0.8176, 0.8216, 0.7665], ["O", 0.5259, 0.7559, 0.6601], ["N", 0.4855, 0.3667, 0.7281], ["N", 0.4114, 0.0053, 0.7868], ["B", 0.0306, 0.5751, 0.5708], ["N", 0.2489, 0.3559, 0.7351], ["O", 0.7228, 0.6532, 0.6808], ["O", 0.9027, 0.4849, 0.9198]]}, "definitions": "The barrier for holes is the channel's valence edge less the insulator's, and that for electrons is the insulator's conduction edge less the channel's. By our own rule, the glass's valence edge passes over one filled level for every 20 anions, which in oxides usually puts it 0.2 to 0.7 eV under the highest, and with nitrogen can put it further. Its conduction edge passes over up to as many empty levels that are spread over fewer than ten atoms.", "notes_on_the_results": {"why_null": "Most of this design's stacks have no gap, so charge can cross their interfaces and pin the line-up. The mean barriers are left null, as are those of each stack with no gap."}, "run_times": ["r²SCAN and HSE06 on the channel's crystal in our DFT code (8 atoms): 44 s on 16 vCPUs (Intel Xeon).", "melt, quench and vibrations of the glass with PET-MAD, 6 runs (134 atoms): 2,565 to 3,136 s each on 4 vCPUs (AMD EPYC).", "r²SCAN relaxation of the glass in our DFT code, 6 runs (134 atoms): 119 to 272 s each on 16 vCPUs (AMD EPYC).", "levels of the glass in our DFT code, once with HSE06 and twice with dielectric-dependent PBE0, 6 runs (134 atoms): 158 to 208 s each on 16 vCPUs (AMD EPYC).", "melt and quench of the insulator on the channel with PET-MAD, 10 runs (264 atoms): 632 to 1,518 s each on 16 vCPUs (AMD EPYC, Intel Xeon).", "r²SCAN relaxation of the stack in our DFT code, 10 runs (264 atoms): 298 to 759 s each on 16 vCPUs (AMD EPYC, Intel Xeon)."]}